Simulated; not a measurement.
{"formula": "BaY2PtO5", "space_group": "P4/mbm", "property": "lattice thermal conductivity", "of": {"temperature_K": 300}, "method": {"name": "the phonons' Boltzmann equation with three-phonon, four-phonon and isotope scattering, and wave-like tunnelling between branches, on forces from r²SCAN", "program": "The DFT code, phono3py 4.13 and FourPhonon 1.3, with our own scripts for the force constants", "known_error": "In our test of r²SCAN near 300 K on 44 crystals that are bonded in three dimensions, it lay typically 13% above single crystals' measured values and 50% above polycrystals', and one in ten was off by a factor of 2."}, "notes": ["The crystal is taken as perfectly ordered, and any mixing of its elements on one kind of site, as in a solid solution, would usually lower the conductivity, and greatly if their masses differ widely.", "The conductivity is a mean over directions, for the perfect lattice as it is at 0 K, whether or not that survives to this temperature.", "The force constants were fitted to the forces in 66 randomly displaced supercells, with Born charges found by perturbation theory with r²SCAN.", "The strongest bonds set the cubic forces' share, which says little of a loosely held atom.", "The carriers' medians are weighted by the heat that each mode carries, and that of the free path needn't be the product of the other two. These medians follow whichever modes still carry the heat, so more scattering can raise them.", "Branches are counted from the lowest at each wavevector.", "The phonons' mesh has 441 wavevectors, and a listed mode's share of the heat is that of all its equivalent wavevectors together. The modes nearest Γ also stand for the longer waves that the mesh misses, so their shares, and those of the lowest frequencies, depend on the mesh.", "Tunnelling between branches is in the conductivity, and is left out of the shares of the heat and of the medians.", "Wavevectors q are in the reciprocal axes of the conventional cell.", "The values leave out spin–orbit coupling.", "The remaining notes are on the crystal's structure and ground state.", "In our tests on compounds of Rh, Ir, Pd, Pt or Au with oxygen or a halogen, the gap in r²SCAN was typically 30 to 50% narrower than HSE06's, which may itself be too wide.", "With spin–orbit coupling a gap in r²SCAN is usually too narrow, so it needn't be nearer the real one than the gap without."], "structure": {"cell": {"a": 6.542, "c": 5.887}, "sites": [["Ba", "2a", 0, 0, 0], ["Y", "4h", 0.1743, 0.6743, 0.5], ["Pt", "2d", 0, 0.5, 0], ["O", "2b", 0, 0, 0.5], ["O", "8k", 0.3606, 0.8606, 0.2616]], "relaxed_in": "r²SCAN", "starting_structure": "a calculated one from the Alexandria database"}, "values": {"conductivity_W_per_m_K": 3.2, "conductivity_by_axis_W_per_m_K": {"a": 2.9, "b": 2.9, "c": 3.9}, "isotopically_pure_conductivity_W_per_m_K": 3.2, "conductivity_in_100_nm_grains_W_per_m_K": 2.7, "conductivity_by_axis_within_one_100_nm_grain_W_per_m_K": {"a": 2.5, "b": 2.5, "c": 3.2}, "frequency_below_which_heat_is_carried_in_100_nm_grains_cm-1": {"50%": 92, "90%": 370}, "percent_of_heat_by_the_lowest_three_branches_in_100_nm_grains": 46, "lattice_thermal_diffusivity_mm2_per_s": 1.3, "isochoric_heat_capacity_MJ_per_m3_K": 2.46, "heat_carriers": {"median_free_path_nm": 8.6, "median_speed_km_per_s": 2.5, "median_lifetime_ps": 4.0, "percent_of_heat_capacity_that_carries_half_the_heat": 1.8}, "frequency_below_which_heat_is_carried_cm-1": {"50%": 72, "90%": 321}, "percent_of_heat_by_frequency_cm-1": {"0 to 100": 61, "100 to 200": 21, "200 to 300": 7, "300 to 400": 4, "400 to 500": 1, "500 to 600": 0, "600 to 700": 5}, "percent_of_heat_by_branch": {"1": 14, "2": 20, "3": 21, "4": 2, "5": 1, "6": 2, "7 to 54": 40}, "modes_that_carry_the_most_heat": [{"branch": 3, "at": "q = (0, 0, 1/9)", "equivalent_wavevectors": 2, "frequency_cm-1": 38, "speed_km_per_s": 5.9, "lifetime_ps": 37, "percent_of_heat": 5.6}, {"branch": 3, "at": "q = (1/7, 0, 1/9)", "equivalent_wavevectors": 8, "frequency_cm-1": 51, "speed_km_per_s": 5.0, "lifetime_ps": 9.1, "percent_of_heat": 3.8}, {"branch": 3, "at": "q = (1/7, 0, 0)", "equivalent_wavevectors": 4, "frequency_cm-1": 38, "speed_km_per_s": 5.0, "lifetime_ps": 13, "percent_of_heat": 3.6}, {"branch": 2, "at": "q = (1/7, 0, 1/9)", "equivalent_wavevectors": 8, "frequency_cm-1": 31, "speed_km_per_s": 3.1, "lifetime_ps": 20, "percent_of_heat": 3.4}, {"branch": 2, "at": "q = (1/7, 0, 0)", "equivalent_wavevectors": 4, "frequency_cm-1": 23, "speed_km_per_s": 3.1, "lifetime_ps": 25, "percent_of_heat": 2.6}, {"branch": 2, "at": "q = (1/7, 1/7, 1/9)", "equivalent_wavevectors": 8, "frequency_cm-1": 38, "speed_km_per_s": 3.1, "lifetime_ps": 15, "percent_of_heat": 2.2}, {"branch": 1, "at": "q = (1/7, 0, 1/9)", "equivalent_wavevectors": 8, "frequency_cm-1": 29, "speed_km_per_s": 2.9, "lifetime_ps": 13, "percent_of_heat": 1.9}, {"branch": 3, "at": "q = (1/7, 1/7, 1/9)", "equivalent_wavevectors": 8, "frequency_cm-1": 62, "speed_km_per_s": 4.3, "lifetime_ps": 6.2, "percent_of_heat": 1.8}], "heat_capacity_weighted_anharmonic_linewidth_percent_of_frequency": 3.4, "cubic_forces_at_classical_thermal_displacements_percent_of_harmonic": 15, "four_phonon_percent_of_heat_carrying_phonons_scattering": 10, "tunnelling_percent_of_conductivity": 16}, "ground_state": {"method": "r²SCAN", "program": "dft", "energy_above_hull_meV_per_atom": 8, "magnetic_order": "none"}, "notes_on_the_results": {"notes": ["The conductivity would be 10% higher without four-phonon scattering, and unchanged in the relaxation-time approximation.", "Our own correction for the longest sound waves, which phono3py's mesh samples poorly, gives 10% of the conductivity.", "The grains' walls are taken to scatter every phonon. The conductivity in grains includes 0.53 W/(m K) of tunnelling, which was calculated again with the walls' scattering added to the modes' widths. The values by axis within one grain include tunnelling.", "Tunnelling isn't calculated again for the mean values without four-phonon scattering and with one isotope of each element, but is held at 0.53 W/(m K).", "By the fitted force constants, the lowest optical mode at Γ is 85 cm⁻¹, moving the atoms mostly along c, with 71% of its kinetic energy on Ba and 21% on Pt; and the lowest mode of the waves that double the cell, at X, is 65 cm⁻¹, moving the atoms mostly along c, with 55% of its kinetic energy on Ba, 22% on Y and 16% on Pt. A mode can be low because its atoms are heavy, so these shares needn't show which atom is held most loosely.", "A separate calculation of its harmonic spectrum, by frozen waves, found no imaginary mode at its own wavevectors."]}, "run_times": {"this_property": ["Drawing of randomly displaced supercells: 1 s on 4 vCPUs (AMD EPYC).", "r²SCAN single point, 64 runs: from 8 s (54 atoms, 2×2×2 k-mesh) to 24 s (90 atoms, 6 k-points) on 16 vCPUs, summing to 15 min.", "r²SCAN single point, 6 runs (54 atoms): from 17 s (4 k-points) to 24 s (6 k-points) on 4 vCPUs (AMD EPYC), summing to 2.0 min.", "r²SCAN DFPT permittivity and Born charges with their ground state (18 atoms, 36 k-points, further k-points of its own for the field's response): 11 s on 16 vCPUs (AMD EPYC).", "phono3py and FourPhonon, phonon Boltzmann transport with three-phonon scattering and randomly sampled four-phonon processes, after a fit of force constants to given forces (18 atoms, 441 three-phonon q-points): 2.6 min on 16 vCPUs (Intel Xeon).", "Together these used 4.8 vCPU-hours."]}}